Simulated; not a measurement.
{"formula": "YFe6Ga6", "space_group": "Immm", "property": "Raman spectrum", "method": {"name": "harmonic modes at Γ, from force constants by displacements in r²SCAN", "program": "The DFT code, with our own scripts for the modes and their symmetries", "known_error": "In our tests on 8 metals, half of 23 measured Raman lines were met within 2.1%, but three were 13 to 15% off."}, "notes": ["The lines' areas aren't calculated.", "Scattering by magnons is left out.", "The k-points can move a metal's low modes far: in our tests a denser mesh raised one by half in one metal, and made a large imaginary one real in another.", "The remaining notes are on the crystal's structure and ground state.", "r²SCAN can give a metal moments that are too large, or that the real one lacks, and can choose the wrong order."], "caution": "Some of these results are doubtful; see the notes after them.", "values": {"lines_allowed_by_symmetry": 12, "strongest_line_cm-1": null, "strongest_line_percent_of_area": null, "strongest_line_efficiency_1e-9_per_cm_per_sr": null, "total_efficiency_1e-9_per_cm_per_sr": null, "lines": [{"frequency_cm-1": 106, "symmetry": "B2g", "kinetic_energy_and_motion": "Ga 100%"}, {"frequency_cm-1": 116, "symmetry": "Ag", "kinetic_energy_and_motion": "Ga 91%"}, {"frequency_cm-1": 131, "symmetry": "B1g", "kinetic_energy_and_motion": "Ga 86%"}, {"frequency_cm-1": 157, "symmetry": "B3g", "kinetic_energy_and_motion": "Ga 100%"}, {"frequency_cm-1": 166, "symmetry": "Ag", "kinetic_energy_and_motion": "Ga 100%"}, {"frequency_cm-1": 176, "symmetry": "B3g", "kinetic_energy_and_motion": "Ga 89%"}, {"frequency_cm-1": 180, "symmetry": "B2g", "kinetic_energy_and_motion": "Ga 100%"}, {"frequency_cm-1": 187, "symmetry": "Ag", "kinetic_energy_and_motion": "Ga 81%, Fe 19%"}, {"frequency_cm-1": 199, "symmetry": "B3g", "kinetic_energy_and_motion": "Ga 97%"}, {"frequency_cm-1": 229, "symmetry": "Ag", "kinetic_energy_and_motion": "Fe 72%, Ga 28%"}, {"frequency_cm-1": 240, "symmetry": "B1g", "kinetic_energy_and_motion": "Fe 86%"}, {"frequency_cm-1": 257, "symmetry": "B3g", "kinetic_energy_and_motion": "Fe 85%, Ga 15%"}], "optical_modes_by_where_symmetry_allows_them": {"Raman": "4Ag + 2B1g + 2B2g + 4B3g", "infrared": "7B1u + 7B2u + 7B3u", "neither Raman nor infrared": "3Au"}}, "structure": {"cell": {"a": 5.009, "b": 8.553, "c": 8.627}, "sites": [["Y", "2a", 0, 0, 0], ["Fe", "4h", 0, 0.2579, 0.5], ["Fe", "8k", 0.25, 0.25, 0.25], ["Ga", "4g", 0, 0.3338, 0], ["Ga", "4i", 0, 0, 0.3459], ["Ga", "4j", 0.5, 0, 0.1884]], "relaxed_in": "r²SCAN", "starting_structure": "a calculated one from the Materials Project"}, "ground_state": {"method": "r²SCAN", "program": "dft", "energy_above_hull_meV_per_atom": 0, "magnetic_order": "ferromagnetic"}, "notes_on_the_results": {"notes": ["In r²SCAN the crystal has no gap, so any laser would be in resonance.", "A separate calculation of its harmonic spectrum, by frozen waves, found no imaginary mode at its own wavevectors."]}, "run_times": {"this_property": ["r²SCAN finite-difference Γ-point phonons with their ground state (13 atoms, 500 k-points, spin-polarised): 37 min on 16 vCPUs (Intel Xeon)."]}}